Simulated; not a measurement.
{"formula": "Ce2PdS4", "space_group": "Fdd2", "property": "band gap and magnetic moments under pressure", "method": {"name": "r²SCAN, from cells of slightly less and more volume with the shape and atoms relaxed, at 0 K", "program": "dft", "known_error": "In our tests of r²SCAN on nine mostly stiff crystals without moments, the gap's dE/d ln V was on average 1.0 eV from the measured one and its dE/dP 7 meV per GPa, though a soft crystal's error per GPa can be many times that, and those tests say nothing of a magnet's slopes."}, "notes": ["The remaining notes are on the crystal's structure and ground state.", "r²SCAN leaves the 4f electron of trivalent Ce at the Fermi level, which can make an insulator a metal. A partly filled 4f shell has several states in r²SCAN, and a calculation can end in one that is up to 0.1 eV per atom above the lowest.", "r²SCAN can choose the wrong magnetic order, or give one to a crystal that really has none."], "caution": "The crystal's structure or ground state is in some doubt; see the notes after the results.", "structure": {"cell": {"a": 10.906, "b": 13.295, "c": 8.46}, "sites": [["Ce", "16b", 0.0486, 0.2265, 0], ["Pd", "8a", 0, 0, 0.1156], ["S", "16b", 0.0261, 0.1259, 0.7132], ["S", "16b", 0.0849, 0.1391, 0.2979]], "relaxed_in": "r²SCAN", "starting_structure": "a guess, made by putting other elements into another crystal's structure, and relaxing or resizing it with learned potentials"}, "values": {"gap_slope_with_pressure_meV_per_GPa": 20.0, "gap_slope_with_log_volume_eV": -1.4, "least_direct_gap_slope_with_log_volume_eV": -1.41, "log_moment_slope_with_log_volume": 17.8, "hydrostatic_bulk_modulus_GPa": 70.1}, "ground_state": {"method": "r²SCAN", "program": "dft", "energy_above_hull_meV_per_atom": 72, "band_gap_eV": 0.19, "magnetic_order": "antiferromagnetic"}, "notes_on_the_results": {"notes": ["With 1% less and more volume (steps of 0.01 in ln V), and the shape and atoms relaxed, in the same magnetic order, the pressure changes by +0.72 and −0.69 GPa, which is a bulk modulus of 70.1 GPa. Each 1% of volume changes a by 0.36%, b by 0.24% and c by 0.40%.", "The r²SCAN gap changes by +16 meV when squeezed and by −12 meV when stretched, so dE/d ln V is −1.40 eV and dE/dP is 20.0 meV per GPa.", "The least direct gap changes by +16 meV when squeezed and by −12 meV when stretched, so its dE/d ln V is −1.41 eV and its dE/dP is 20.2 meV per GPa.", "The integral of the spin density's size, which is 0.08 μB per atom, changes by −19.49% when squeezed and by +16.06% when stretched, so d ln m/d ln V is 17.78.", "The remaining notes are on the crystal's structure and ground state.", "In r²SCAN, a gap as narrow as this crystal's is often half the real one, or less.", "Its Ce comes out tetravalent, with no moment, which is doubtful in a compound without N, O, F or Cl: in our tests Ce was trivalent in all 30 such compounds that had a gap and a measured structure, though most of their formulas ask for that. So the real crystal, if it exists, may have moments on Ce, and then a narrower gap or none, whatever the method's usual error."]}, "run_times": {"this_property": ["r²SCAN relaxation in a fixed cell, 6 runs (14 atoms, 144 k-points, spin-polarised): from 3.8 min (1 step) to 11 min (6 steps) on 16 vCPUs (Intel Xeon), summing to 49 min.", "r²SCAN single point with band energies, 3 runs (14 atoms, 144 k-points, bands at 134 k-points, spin-polarised): 58 to 67 s each on 16 vCPUs (Intel Xeon), summing to 3.1 min.", "Together these used 14 vCPU-hours."]}}